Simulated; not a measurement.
{"formula": "LaRu4As12", "space_group": "Im-3", "property": "Bader charges", "method": {"name": "r²SCAN, with Bader's analysis of the density", "program": "our DFT code", "known_error": "In our tests on over 100 crystals, our DFT code's and VASP's mean charges of an element differed by 0.01 e in the median, and by about 0.3 e at most, in perchlorates, where our DFT code's match a calculation with all the electrons."}, "notes": ["A Bader charge is not an oxidation state: in a salt it's usually smaller, and in an alloy it also counts how the atoms share the space.", "Our own script averages the atoms' charges, and gives any maximum of the density on a bond between two like atoms of a non-metal or metalloid to those atoms.", "Electrons between the atoms, as in an electride, count as an atom's unless the density has a maximum there."], "values": {"mean_charges_e": {"La": 1.68, "Ru": -0.07, "As": -0.12}, "mean_basin_volumes_Å3": {"La": 20.9, "Ru": 16.5, "As": 18.8}}, "structure": {"cell": {"a": 8.545}, "sites": [["La", "2a", 0, 0, 0], ["Ru", "8c", 0.25, 0.25, 0.25], ["As", "24g", 0, 0.15, 0.3502]], "relaxed_in": "r²SCAN", "starting_structure": "a calculated one from the Open Quantum Materials Database"}, "ground_state": {"method": "r²SCAN", "program": "our DFT code", "energy_above_hull_meV_per_atom": 0, "magnetic_order": "none"}, "run_times": {"this_property": ["Our DFT code, r²SCAN single point with Bader charges (17 atoms, 256 k-points): 45 s on 4 vCPUs (Intel Xeon)."]}}